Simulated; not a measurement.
{"material": "Al6Re", "space_group": "Cmcm (63)", "method": "Plane-wave PAW DFT in our DFT code, on a perfect, fully ordered crystal, which may really be disordered, or stable only at another pressure or temperature. The main method, r²SCAN, relaxed it at 0 K within its space group, and searched its primitive cell for a lower electronic or magnetic state. Its Fermi surface is in r²SCAN, PBEsol, LAK (the meta-GGA of Lebeda, Aschebrock and Kümmel), HSE06 and r²SCAN with spin–orbit coupling, all from that structure and any moments, with no further search. Spin–orbit coupling is left out unless it's named. The interpolated bands were cut into sheets at a row of energies, for a thermal mean at 295 K, and Chambers's formula was summed over the electrons' semiclassical orbits on them, without magnetic breakdown. Except in any section on phonons, the scattering isn't calculated. Every state is assumed to have either the same mean free path λ or the same relaxation time, whose size then cancels from the weak-field Hall coefficient.", "definitions": "The Hall tensor R is that of E = (R B) × J, and is negative for electrons. Its mean is a third of its trace. The Hall density is 1/|eR|, from that mean, and counts the carriers only for a single round pocket. ρλ is the resistivity times an equal path, and its mean is that of the mean conductivity. The Hall mobility is the size of the mean R over the mean resistivity, so in an anisotropic metal it mixes directions. It's left out where the anisotropy is extreme, or puts it above the mobility for every choice of axes. The ballistic conductance is per area of the named plane. x lies along a, y in the plane of a and b, and z at right angles to both.", "tests": "Our tests, as shares of a Hall tensor's largest component (or of 0.5e-10 m³/C, if that is more), for assumed scattering: in the main method, finer meshes and sheets moved about 4,000 metals' tensors at 0 K by a median 0.3%, about one in 100 by over 10%, and the worst by 56%. Our own sum over the triangles stands in for the orbits where the usual sheets failed, where ρλ differs over tenfold between directions, or where the tensors at 0 and 295 K lie very far apart. In PBEsol, VASP with BoltzTraP2 repeated 131 cells of up to 8 atoms within a median 2.5% for equal paths and 5% for equal times, though a tenth were over about 20% off, and the worst 73%. The finer settings moved the mean transverse magnetoresistance at 100 T nm by a median 0.3% of itself and up to 20%, where it's over 0.001%. HSE06's k-mesh is twice as coarse as the others', and neither it nor the phonons' meshes were tested.", "lab_check": "Our Hall coefficients missed their lab check, which was fixed beforehand for equal paths. In 15 nonmagnetic compounds at room temperature, two of them silicides and none an aluminide, the main method's differed from the measured ones by a median 59%, with one sign wrong, and 5 of 14 elements' signs were wrong too. For equal times the compounds' differed by 57%, with no sign wrong. With the phonons' own scattering they differed by 39%, with no sign wrong, in the 14 that gave a value. Most of the measurements are of films or were read off figures, and three doubtful ones were left out. Other studies of three of our worst misses, which we looked for only afterwards, differ from those used by up to tenfold and lie nearer to ours, so these figures may overstate our errors up to twofold.", "series": ["The Al–Re system: Hall coefficients", "Crystals in Cmcm with 4+4+4 Al and 2 X in the primitive cell: Hall coefficients"], "doubts": ["Some of these results are doubtful; see the notes after them."], "with_the_phonons'_scattering": "Its phonons weren't calculated, so its stability is unchecked too.", "Hall_coefficient_at_295_K_for_assumed_scattering_1e-10_m3_C": {"r²SCAN": {"equal_mean_free_paths": {"field along a": -0.639, "field along b": -2.4, "field along c": 1.28, "mean": -0.587}, "equal_relaxation_times": {"field along a": 0.626, "field along b": 0.985, "field along c": 0.561, "mean": 0.724}}, "PBEsol": {"equal_mean_free_paths": {"field along a": -0.629, "field along b": -2.6, "field along c": 1.02, "mean": -0.735}, "equal_relaxation_times": {"field along a": 0.682, "field along b": 1.13, "field along c": 0.844, "mean": 0.886}}, "LAK": {"equal_mean_free_paths": {"field along a": -1.09, "field along b": -2.26, "field along c": 0.409, "mean": -0.979}, "equal_relaxation_times": {"field along a": 0.178, "field along b": 0.897, "field along c": -0.557, "mean": 0.173}}, "HSE06": {"equal_mean_free_paths": {"field along a": -1.67, "field along b": -1.89, "field along c": -1.29, "mean": -1.61}, "equal_relaxation_times": {"field along a": -0.272, "field along b": 0.799, "field along c": -0.945, "mean": -0.139}}, "r²SCAN with spin–orbit coupling": {"equal_mean_free_paths": {"field along a": 0.649, "field along b": -1.5, "field along c": 1.18, "mean": 0.108}, "equal_relaxation_times": {"field along a": 0.499, "field along b": 0.838, "field along c": -0.93, "mean": 0.136}}}, "its_mean_for_equal_paths": {"sign": "The methods disagree on its sign.", "range_across_methods_1e-10_m3_C": 1.72, "as_percent_of_their_mean_size": 210.0, "equal_times_give_the_opposite_sign_in": ["r²SCAN", "PBEsol", "LAK"]}, "from_that_mean": {"HSE06": {"sign": "as of electrons", "Hall_density_1e22_per_cm3": 3.86, "Hall_density_per_atom": 0.62, "Hall_mobility_for_each_nm_of_path_cm2_V_s": 0.541}}, "by_band_in_r²SCAN_for_equal_paths": {"about": "The bands near the Fermi level, upwards in energy, but for those with next to no part. Two that a screw axis sticks together on a face of the zone count as one.", "bands": [{"percent_of_the_conductivity": 0.0, "part_of_the_mean_Hall_coefficient_1e-10_m3_C": 0.015}, {"percent_of_the_conductivity": 100.0, "part_of_the_mean_Hall_coefficient_1e-10_m3_C": -0.597}, {"percent_of_the_conductivity": 0.0, "part_of_the_mean_Hall_coefficient_1e-10_m3_C": -0.005}]}, "magnetoresistance": {"about": "The rise of the resistivity in a field, in % and to no finer than 0.001, for equal paths. It depends only on the field times the path. A mean is over fields and currents along x, y and z. These values have no lab check.", "transverse_mean": {"r²SCAN": {"100 T nm": 1.2, "1000 T nm": 28.0}, "PBEsol": {"100 T nm": 1.3, "1000 T nm": 29.0}, "LAK": {"100 T nm": 1.2, "1000 T nm": 27.0}, "HSE06": {"100 T nm": 0.82, "1000 T nm": 23.0}, "r²SCAN with spin–orbit coupling": {"100 T nm": 1.5, "1000 T nm": 36.0}}, "longitudinal_mean": {"r²SCAN": {"100 T nm": 0.53, "1000 T nm": 14.0}, "PBEsol": {"100 T nm": 0.53, "1000 T nm": 13.0}, "LAK": {"100 T nm": 0.51, "1000 T nm": 13.0}, "HSE06": {"100 T nm": 0.37, "1000 T nm": 12.0}, "r²SCAN with spin–orbit coupling": {"100 T nm": 0.53, "1000 T nm": 12.0}}, "in_r²SCAN_at_100_T_nm": {"field along x": {"current along x": 0.86, "current along y": 1.7, "current along z": 0.66}, "field along y": {"current along x": 1.6, "current along y": 0.36, "current along z": 0.32}, "field along z": {"current along x": 1.8, "current along y": 1.4, "current along z": 0.36}}}, "Fermi_surface": {"r²SCAN": {"rho_lambda_1e-16_ohm_m2": {"along a": 50.3, "along b": 25.8, "along c": 21.8, "mean": 28.7}, "mean_speed_1e5_m_s": 6.06, "ballistic_conductance_1e15_S_m2": {"(001)": 0.318, "(100)": 0.19, "(010)": 0.288, "(110)": 0.242, "(101)": 0.244, "(011)": 0.285, "(111)": 0.258}}, "PBEsol": {"rho_lambda_1e-16_ohm_m2": {"along a": 51.5, "along b": 25.9, "along c": 21.8, "mean": 28.9}, "mean_speed_1e5_m_s": 5.67, "ballistic_conductance_1e15_S_m2": {"(001)": 0.317, "(100)": 0.187, "(010)": 0.287, "(110)": 0.241, "(101)": 0.243, "(011)": 0.283, "(111)": 0.256}}, "LAK": {"rho_lambda_1e-16_ohm_m2": {"along a": 50.4, "along b": 26.5, "along c": 21.7, "mean": 28.9}, "mean_speed_1e5_m_s": 6.21, "ballistic_conductance_1e15_S_m2": {"(001)": 0.318, "(100)": 0.189, "(010)": 0.281, "(110)": 0.237, "(101)": 0.243, "(011)": 0.283, "(111)": 0.256}}, "HSE06": {"rho_lambda_1e-16_ohm_m2": {"along a": 56.2, "along b": 27.6, "along c": 21.6, "mean": 29.9}, "mean_speed_1e5_m_s": 6.78, "ballistic_conductance_1e15_S_m2": {"(001)": 0.315, "(100)": 0.175, "(010)": 0.273, "(110)": 0.227, "(101)": 0.235, "(011)": 0.274, "(111)": 0.246}}, "r²SCAN with spin–orbit coupling": {"rho_lambda_1e-16_ohm_m2": {"along a": 47.9, "along b": 27.0, "along c": 22.4, "mean": 29.2}, "mean_speed_1e5_m_s": 5.86, "ballistic_conductance_1e15_S_m2": {"(001)": 0.308, "(100)": 0.193, "(010)": 0.276, "(110)": 0.236, "(101)": 0.243, "(011)": 0.279, "(111)": 0.254}}}, "at_0_K": {"Hall_coefficient_1e-10_m3_C": {"r²SCAN": {"equal_mean_free_paths": {"field along a": -0.708, "field along b": -2.14, "field along c": 1.99, "mean": -0.285}, "equal_relaxation_times": {"field along a": 0.618, "field along b": 1.02, "field along c": 0.696, "mean": 0.777}}}, "largest_change_of_a_component_with_finer_meshes_and_sheets_in_r²SCAN": {"equal_mean_free_paths": {"1e-10_m3_C": 0.028, "percent_of_the_largest_component": 1.3}, "equal_relaxation_times": {"1e-10_m3_C": 0.021, "percent_of_the_largest_component": 2.0}}}, "copper_calculated_likewise": {"Hall_coefficient_at_295_K_1e-10_m3_C": {"with_the_phonons'_scattering": {"r²SCAN": -0.399, "PBEsol": -0.389, "RPBE": -0.477}, "equal_mean_free_paths": {"r²SCAN": -0.357, "PBEsol": -0.358, "LAK": -0.35, "HSE06": -0.375}, "equal_relaxation_times": {"r²SCAN": -0.452, "PBEsol": -0.453, "LAK": -0.444, "HSE06": -0.472}}, "transverse_magnetoresistance_at_100_T_nm_percent": {"r²SCAN": 0.027, "PBEsol": 0.027, "LAK": 0.027, "HSE06": 0.028}}, "structure_in_r²SCAN": {"conventional_cell": {"lengths_A": [7.59, 6.573, 8.9986], "angles_deg": [90.0, 90.0, 90.0]}, "primitive_vectors_A": [[3.795, -3.2865, 0.0], [3.795, 3.2865, 0.0], [0.0, 0.0, 8.9986]], "fractional_sites": [["Al", 0.3245, 0.3245, 0.0], ["Al", 0.6755, 0.6755, 0.5], ["Al", 0.6755, 0.6755, 0.0], ["Al", 0.3245, 0.3245, 0.5], ["Al", 0.8677, 0.1323, 0.6005], ["Al", 0.1323, 0.8677, 0.1005], ["Al", 0.8677, 0.1323, 0.8995], ["Al", 0.1323, 0.8677, 0.3995], ["Al", 0.9728, 0.3888, 0.25], ["Al", 0.0272, 0.6112, 0.75], ["Al", 0.6112, 0.0272, 0.25], ["Al", 0.3888, 0.9728, 0.75], ["Re", 0.4573, 0.5427, 0.25], ["Re", 0.5427, 0.4573, 0.75]]}, "notes_on_the_results": {"doubts": ["In HSE06 the program warned of a possible lower state, with a gap or unpaired spins, though true metals can get that warning too. None was searched for.", "The mean Hall coefficient's sign depends on the scattering: r²SCAN's for equal paths is the opposite of that for equal times, and so may be wrong.", "In r²SCAN its ρλ differs 2.3-fold between directions, so a polycrystal's Hall coefficient can lie far from this mean."]}, "run_times": ["r²SCAN relaxation of the crystal, with a search for lower electronic states, in our DFT code (14 atoms): 93 s on 32 vCPUs (AMD EPYC).", "r²SCAN Fermi sheets at 295 K, with their orbits in a magnetic field, in our DFT code (14 atoms): 257 s on 16 vCPUs (AMD EPYC 9755).", "r²SCAN Fermi sheets at 0 K, with their orbits in a magnetic field, in our DFT code, 2 runs (14 atoms): 16 to 61 s each on 16 vCPUs (AMD EPYC, AMD EPYC 9755).", "PBEsol Fermi sheets at 295 K, with their orbits in a magnetic field, in our DFT code (14 atoms): 80 s on 16 vCPUs (Intel Xeon).", "LAK Fermi sheets at 295 K, with their orbits in a magnetic field, in our DFT code (14 atoms): 147 s on 16 vCPUs (AMD EPYC 9755).", "HSE06 Fermi sheets at 295 K, with their orbits in a magnetic field, in our DFT code (14 atoms): 152 s on 16 vCPUs (AMD EPYC 9755).", "r²SCAN with spin–orbit coupling Fermi sheets at 295 K, with their orbits in a magnetic field, in our DFT code (14 atoms): 134 s on 16 vCPUs (AMD EPYC)."]}